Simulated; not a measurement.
{"property": "capture of carriers at a defect's level", "host": "rutile TiO₂", "formula": "TiO2", "space_group": "P4_2/mnm", "defect": "Mn on a site of Ti", "symbol": "Mn_Ti", "level": "(0/-1)", "series": ["Capture at the levels of Mn_Ti in rutile TiO₂", "Capture at the (0/-1) level of Mn_Ti in rutile TiO₂, alone and with a neighbouring defect", "Capture at the (0/-1) level of defects on a site of Ti in rutile TiO₂", "Capture at the (0/-1) level of Mn on a cation's site, in several hosts"], "method": "Every value is calculated by DFT, and not measured, in our plane-wave PAW DFT code. Each is under its method's name: the screened hybrid HSE06; DD-r²SCAN, which is r²SCAN with a share of 1/ε∞ = 0.143 of unscreened exact exchange; the middle-range hybrid HISS; or plain r²SCAN, whose gap is too narrow. The cell has 144 sites, on r²SCAN's lattice, with one mean-value k-point and smooth cutoffs centred on 510 eV (HSE06 and HISS) and 540 eV (DD-r²SCAN and r²SCAN). Each charge's start came from a search of many sites, shapes and spins in r²SCAN and HSE06. HSE06 relaxed those starts. To find two states that a downhill path joins, one charge's structure is then given the other charge and relaxed. Each method relaxed both states at those spins, and followed each along the line through the minima, with closed shells kept unpolarised. Lower electronic states were searched for at both minima's structures, and not at the other points. The points take a looser SCF tolerance than the default, which moved a test's energy by under 0.2 meV. Where the carrier leaves its orbital on the defect, the difference of the two curves is extended as a straight line. Levels have Kumagai and Oba's correction (Phys. Rev. B 89, 195205), and count from that method's own band edges. The ions beyond the cell are added, as a second vibration that a point charge displaces, to the relaxation energies, Huang–Rhys factors, light, barriers and cross-sections. Cross-sections follow Alkauskas, Yan and Van de Walle (Phys. Rev. B 90, 075202), on each method's anharmonic curves. All take HSE06's electron–phonon coupling with the bands within 26 meV of the edge, uncorrected for the cell's charge, and a point charge's Sommerfeld factor at HSE06's harmonic mean mass. That analysis is by our own code. There is no spin–orbit coupling, dispersion term, vibrational entropy or narrowing of the gap by vibrations.", "lab_check": {"result": "This kind missed most of the marks that were set before it was compared with measurements. Only its levels passed. The figures are HSE06's, mostly for Si, Ge and GaN, and no gate oxide or silicon nitride was checked.", "levels": "Passed in HSE06 and DD-r²SCAN, and missed in the other two. 55 of 57 were found, and missed by 0.13 eV on average (10% of the gap), and by up to 0.67. DD-r²SCAN's missed by 0.13, HISS's by 0.18 and r²SCAN's by 0.28. Differences within a host missed by 0.14 eV, which is 90% of their mean size, though those over 0.2 eV had the right sign in 93% of pairs. The only three in oxides (Ga₂O₃ and ZnO) were all about 0.4 eV too shallow (34 to 71% of their depth). HSE06's gaps of GaN and AlN are 8% too narrow, and the other hybrids' 5 to 16% too wide. Oxides' gaps may be further off.", "relaxation_energies": "Missed. 20 were too large by 0.17 eV on average (53% of the measured mean), as an offset and not a factor, and the other hybrids' were larger still. In GaN about 0.07 eV of that comes from how the measured ones are defined. Changes within a host were good to 28%, and those over 0.1 eV had the right sign in 96% of pairs. Ten phonon energies were 37% too low, largely as they leave out the ions beyond the cell.", "light": "Missed. All 16 energies were too low, by 0.45 eV on average (17%; DD-r²SCAN's missed by 12% and HISS's by 11%) and by up to 1.3 in ZnO, though changes over 0.2 eV within a host all had the right sign. Ten widths in GaN were within 11% on average, but their order was unreliable.", "cross_sections": "Missed badly. 30 of 44 got a value. The 16 that release under three times their relaxation energy were off by a median factor of 10, and by up to 10⁵. The other 14 were off by a median factor of about 6,000, and by up to 10¹⁰ or more, nearly all too low, as were all 7 at attractive centres.", "barriers": "Missed. The cross-sections' own had a value for only 11, which missed by 0.02 eV on average, or as much as their size. Of the 16 classical barriers on the curves, 8 were under 0.1 eV, and the rest were 0.12 to 2.3 eV. So a high barrier or a small cross-section here doesn't show that the real capture is slow."}, "known_error": "A random sample, of 69 levels of 25 defects, was repeated in HSE06 in a cell about twice as large, at one k-point. In gaps over 2 eV the levels moved by 0.3% of the gap on average, the relaxation energies by 1.5% of their mean and the barriers by 5% of theirs. In narrower gaps those were 1.3%, 7% and 27%, the last mostly in a few cases. Cross-sections typically moved under twofold, but at worst by over 10⁵ (in Ge). By the later, fuller set of those repeats, about one in nine distances between the minima, and one in seven Huang–Rhys factors, moved by 10% or more. Searching 26 crossings in all coordinates changed their barriers by about 20% of their mean, and lowered 5 by over 0.1 eV. In a small cell, VASP's HSE06 repeated 172 sums of the two relaxation energies to 0.3% of their mean in the wider gaps, and to 0.5% in the narrower. In one more it ended in another electronic state, and was 55% higher. A barrier that rests on an extended curve is rough. Searching 47 defects again, with three times the random moves, found a state that was over 0.1 eV lower at 5 of their 154 stable charges (3%), all in oxides.", "definitions": "Q is the mass-weighted distance along the straight line from the higher charge's minimum (x = 0) to the lower's (x = 1). A charge's relaxation energy is its energy at the other's structure above its own minimum. Its phonon energy is from the cell's curvature along Q about that minimum, and its Huang–Rhys factor counts the phonons in its relaxation. A barrier on the curves is the least classical energy at which the two states meet, with the carrier at its band's edge. Tunnelling or a crossing off the line can make a real activation energy far lower, and a repulsive centre's field adds to it. Marcus's is (released − λ)²/4λ, for the mean relaxation energy λ, where the two are within twofold. A capture is inverted if it releases more than the final charge's relaxation energy. Light's energies are vertical ones, between the level and that band's edge. They're given where they lie in the gap and both charges keep the carrier on the defect, and don't show that it glows. A width is at half height, for a Gaussian. It takes one vibration along the line for all those in the cell, and so is narrower than they would give wherever soft and stiff ones both take part. A cross-section is for direct capture by many phonons alone, into one final structure, and is the coefficient over √(3kT/m), with the density-of-states mass. It leaves out capture through excited or hydrogen-like states, other vibrations, Auger capture and light, so a real one can be far larger. The carrier is taken to be in its band, though many oxides trap holes by themselves. A host's atom between the sites, with an empty site beside it, has sometimes just swung aside by about 1 Å, with its bonds whole. A small v is a vacancy.", "notes_with_values_in_HSE06_unless_they_name_another_method": ["This host has a very soft polar vibration, so its values depend more than most on the cell and the lattice.", "In this host HSE06 traps a hole with no defect, about 0.23 eV from its band's edge, and an electron about 0.21 eV from its own. So a defect binds one only by as much as its level is deeper than that."], "band_gap_eV": {"HSE06": 3.42, "DD-r²SCAN": 3.47, "HISS": 4.16, "r²SCAN": 2.22}, "level_above_valence_band_eV": {"HSE06": 1.59, "DD-r²SCAN": 1.74, "HISS": 1.75, "r²SCAN": 1.4}, "distance_between_the_minima_u½Å": {"HSE06": 2.86, "DD-r²SCAN": 3.08, "HISS": 1.7, "r²SCAN": 1.95}, "longest_move_of_an_atom_Å": {"HSE06": 0.17, "DD-r²SCAN": 0.16, "HISS": 0.17, "r²SCAN": 0.13}, "part_of_each_relaxation_energy_from_ions_beyond_the_cell_eV": 0.26, "states": [{"charge": 0, "net_spin_μB": 3, "structure_in_HSE06": "One Mn lies on a 6-fold site of Ti, with 6 O at 1.90 to 1.93 Å.", "relaxation_energy_eV": {"HSE06": 1.11, "DD-r²SCAN": 1.07, "HISS": 1.23, "r²SCAN": 0.83}, "phonon_energy_meV": {"HSE06": 31, "DD-r²SCAN": 28, "HISS": 55, "r²SCAN": 36}, "Huang_Rhys_factor": {"HSE06": 31.0, "DD-r²SCAN": 32.0, "HISS": 20.0, "r²SCAN": 19.0}}, {"charge": -1, "net_spin_μB": 4, "structure_in_HSE06": "One Mn lies on a 6-fold site of Ti, with 6 O at 1.94 to 2.09 Å.", "relaxation_energy_eV": {"HSE06": 1.13, "DD-r²SCAN": 1.04, "HISS": 1.3, "r²SCAN": 0.7}, "phonon_energy_meV": {"HSE06": 32, "DD-r²SCAN": 28, "HISS": 56, "r²SCAN": 34}, "Huang_Rhys_factor": {"HSE06": 30.0, "DD-r²SCAN": 31.0, "HISS": 21.0, "r²SCAN": 16.0}}], "electron_capture": {"reaction": "Mn_Ti(0) + e⁻ → Mn_Ti(-1)", "centre": "neutral", "energy_released_eV": {"HSE06": 1.83, "DD-r²SCAN": 1.73, "HISS": 2.41, "r²SCAN": 0.82}, "barrier_rests_on_an_extended_curve_in": "DD-r²SCAN, HISS and r²SCAN", "barrier_on_the_curves_eV": {"r²SCAN": 0.01}, "Marcus's_barrier_eV": {"HSE06": 0.11, "DD-r²SCAN": 0.11, "HISS": 0.26, "r²SCAN": 0.0}, "emitted_light_eV": {"HSE06": 0.7, "DD-r²SCAN": 0.69, "HISS": 1.11, "r²SCAN": 0.11}, "its_width_at_0_K_eV": {"HSE06": 0.51, "DD-r²SCAN": 0.48, "HISS": 0.67}, "absorbed_light_that_frees_the_carrier_eV": {"HSE06": 2.94, "DD-r²SCAN": 2.8, "HISS": 3.64, "r²SCAN": 1.64}, "direct_multiphonon_cross_section_at_300_K_cm²": {"HSE06": 2.8e-17, "DD-r²SCAN": 3.1e-17, "HISS": 1.1e-18, "r²SCAN": 3.4e-16}, "its_range_among_the_hybrids_in_decades": 1.4, "in_HSE06": {"coupling_eV_per_u½Å": 0.0066, "coupling_taken_at": "Mn_Ti(-1)", "Sommerfeld_factor_at_300_K": 1.0, "coefficient_at_300_K_cm³_per_s": 3.4e-10, "cross_section_cm²": {"150 K": 2e-17, "450 K": 4e-17}, "its_activation_energy_near_300_K_eV": 0.02}}, "hole_capture": {"reaction": "Mn_Ti(-1) + h⁺ → Mn_Ti(0)", "centre": "attractive", "energy_released_eV": {"HSE06": 1.59, "DD-r²SCAN": 1.74, "HISS": 1.75, "r²SCAN": 1.4}, "barrier_on_the_curves_eV": {"HSE06": 0.06, "HISS": 0.06}, "Marcus's_barrier_eV": {"HSE06": 0.05, "DD-r²SCAN": 0.11, "HISS": 0.05, "r²SCAN": 0.13}, "emitted_light_eV": {"HSE06": 0.48, "DD-r²SCAN": 0.67, "HISS": 0.52, "r²SCAN": 0.57}, "its_width_at_0_K_eV": {"DD-r²SCAN": 0.5}, "absorbed_light_that_frees_the_carrier_eV": {"HSE06": 2.72, "DD-r²SCAN": 2.78, "HISS": 3.04, "r²SCAN": 2.1}, "doubts_on_the_cross_section": "The coupling along the line is very weak, as it is where symmetry forbids it, so other vibrations, or a band just past the edge, may carry the capture. An attractive centre often captures much faster through its hydrogen-like states.", "direct_multiphonon_cross_section_at_300_K_cm²": {"HSE06": 5.9e-20, "DD-r²SCAN": 1.6e-20, "HISS": 2.2e-20, "r²SCAN": 1.5e-20}, "its_range_among_the_hybrids_in_decades": 0.6, "in_HSE06": {"coupling_eV_per_u½Å": 0.0001, "coupling_taken_at": "Mn_Ti(0)", "Sommerfeld_factor_at_300_K": 1.3, "coefficient_at_300_K_cm³_per_s": 4.3e-13, "cross_section_cm²": {"150 K": 6.5e-20, "450 K": 6e-20}, "its_activation_energy_near_300_K_eV": 0.0}}, "agreement_between_methods": {"the_level_lies": {"in the gap's lower half": "HSE06 and HISS", "in the gap's upper half": "DD-r²SCAN and r²SCAN"}, "the_lower_barrier_on_the_curves_is": {"the hole's": "HSE06 and HISS", "neither, within 0.05 eV or both too high": "DD-r²SCAN", "the electron's": "r²SCAN"}, "the_electron's_capture_is": {"inverted": "HSE06, DD-r²SCAN, HISS and r²SCAN"}, "the_hole's_capture_is": {"inverted": "HSE06, DD-r²SCAN, HISS and r²SCAN"}, "range_of_λ_among_the_hybrids_as_percent_of_its_mean": 18}, "atoms_in_HSE06": {"orbital_that_takes_the_carrier": "By Löwdin's projections at x = 0.5 and one k-point, which can make like atoms differ, it has 48% on Mn1 (mostly d), 10% on O5 (mostly p) and 9% on O6 (mostly p), and 2% on the half of the atoms that is furthest from the defect.", "bonds_and_near_distances_that_change_most_Å_from_0_to_-1": ["O7–Ti6 2.156 → 1.949", "O5–Mn1 1.916 → 2.091", "Ti4–O5 2.023 → 1.861", "O6–Mn1 1.934 → 2.095", "O6–Ti3 2.000 → 1.861", "O8–Ti5 1.925 → 2.060"], "columns": "atom | place at x = 0, in Å from the defect's middle | move to x = 1, in Å | moments at x = 0 and 1, in μB | Bader charges likewise", "nearest_atoms": ["Mn1 | 0.00 0.00 0.00 | 0.01 0.01 0.00 | 2.83 3.62 | 2.10 1.92", "O1 | -0.87 0.89 -1.44 | -0.01 0.02 -0.04 | 0.02 0.02 | -1.17 -1.21", "O2 | 0.88 -0.88 1.44 | 0.01 -0.01 0.04 | 0.02 0.02 | -1.17 -1.21", "O3 | -0.87 0.88 1.44 | -0.01 0.02 0.04 | 0.02 0.02 | -1.16 -1.20", "O4 | 0.88 -0.87 -1.44 | 0.02 -0.01 -0.04 | 0.02 0.02 | -1.16 -1.20", "O5 | -1.35 -1.35 -0.01 | -0.12 -0.12 0.01 | 0.01 0.04 | -1.17 -1.18", "O6 | 1.37 1.37 0.01 | 0.12 0.12 -0.01 | 0.01 0.04 | -1.18 -1.19", "Ti1 | 2.22 2.24 1.48 | 0.07 0.07 -0.03 | 0.01 0.02 | 2.45 2.44", "Ti2 | -2.23 -2.29 -1.43 | -0.05 -0.01 -0.02 | 0.01 0.02 | 2.45 2.44", "Ti3 | 2.31 2.26 -1.52 | 0.01 0.04 0.06 | 0.00 0.02 | 2.46 2.44", "Ti4 | -2.34 -2.31 1.48 | 0.03 0.03 -0.03 | 0.00 0.02 | 2.45 2.44", "O7 | -3.15 -3.15 0.00 | -0.06 -0.06 0.00 | 0.00 0.00 | -1.21 -1.23", "Ti5 | 0.05 0.05 5.89 | -0.12 -0.06 -0.02 | 0.00 0.00 | 2.46 2.45", "O8 | 1.41 1.41 5.91 | 0.00 0.01 0.00 | 0.00 0.00 | -1.23 -1.23", "Ti6 | -4.67 -4.68 0.00 | 0.11 0.06 -0.01 | 0.00 0.01 | 2.45 2.45"]}, "curves_in_HSE06": {"columns": "x | Q in u½Å | the cell's energy in eV above its own minimum, of Mn_Ti(0) | of Mn_Ti(-1). Brackets mark a point that the curve leaves out, as one charge's electrons are changing their state there or before it, and a dash one that wasn't obtained.", "points": ["-1.46 | -4.19 | 2.638 | –", "-1.12 | -3.21 | 1.432 | –", "-0.77 | -2.21 | 0.628 | (2.373)", "-0.40 | -1.14 | 0.156 | 1.627", "0.00 | 0.00 | 0.000 | 0.871", "0.25 | 0.72 | 0.056 | 0.502", "0.50 | 1.43 | 0.219 | 0.229", "0.75 | 2.15 | 0.484 | 0.059", "1.00 | 2.86 | 0.854 | 0.000", "1.39 | 3.98 | 1.653 | 0.157", "1.75 | 5.01 | (2.234) | 0.628", "2.09 | 5.98 | – | 1.433", "2.42 | 6.93 | – | 2.639"]}, "host_crystal": {"primitive_cell_Å": ["0.0000 0.0000 2.9532", "4.5962 0.0000 0.0000", "0.0000 4.5962 0.0000"], "supercell_matrix": [[3, 0, 2], [-3, 2, 0], [-3, 0, 2]], "nearest_image_Å": 12.8, "means_over_directions_in_r²SCAN": {"optical_permittivity": 7.0, "static_permittivity": 562.0, "mean_longitudinal_optical_phonon_meV": 95}, "masses_of_one_band_and_valley_in_HSE06": {"electron": {"density_of_states": 0.89, "harmonic_mean": 0.84}, "hole": {"density_of_states": 2.6, "harmonic_mean": 2.6}}}, "run_times": ["HSE06 relaxation and search for lower electronic states in our DFT code, 3 runs (144 atoms): 33 to 58 s each on one H100.", "HSE06 in our DFT code: both charges' relaxations, the points of both curves, and the searches for lower electronic states (144 atoms): 171 s on one H100.", "HSE06 relaxation of the perfect supercell, and band edges in the primitive cell, in our DFT code (144 atoms): 18 s on one H200.", "HSE06 electron–phonon couplings with the band edges in our DFT code (144 atoms): 143 s on one H100.", "DD-r²SCAN in our DFT code: both charges' relaxations, the points of both curves, and the searches for lower electronic states (144 atoms): 238 s on one H100.", "DD-r²SCAN relaxation of the perfect supercell, and band edges in the primitive cell, in our DFT code (144 atoms): 30 s on one H200.", "HISS in our DFT code: both charges' relaxations, the points of both curves, and the searches for lower electronic states (144 atoms): 251 s on one H100.", "HISS relaxation of the perfect supercell, and band edges in the primitive cell, in our DFT code (144 atoms): 29 s on one H100.", "r²SCAN in our DFT code: both charges' relaxations, the points of both curves, and the searches for lower electronic states (144 atoms): 1,185 s on 32 vCPUs (Intel Xeon Platinum 8488C).", "r²SCAN relaxation of the perfect supercell, and band edges in the primitive cell, in our DFT code (144 atoms): 14 s on 32 vCPUs (AMD EPYC)."]}